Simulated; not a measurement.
{"formula": "AuSn", "space_group": "P6_3/mmc", "property": "dilute substitutional solute", "of": {"solute": "In"}, "method": {"name": "r²SCAN supercell, relaxed in a fixed cell and corrected for its strain", "program": "dft", "known_error": "In pure non-magnetic metals, plain r²SCAN missed 22 measured heats of solution by 0.13 eV on average and up to 0.5, 32 changes of volume by 0.6 Å³ and up to 3.8, with transition metals' the worst, and 18 bindings with a vacancy by 0.07 eV and up to 0.2, and all three heats at saturation were 0.3 to 0.7 eV too high; no compound was checked."}, "notes": ["One atom of In took the place of one of Sn or Au in a supercell of 48 atoms that repeats every 10.4 Å, and the atoms were relaxed in the fixed cell. Each of two unlike sites was calculated.", "No site between the atoms was calculated. Each relaxation kept its starting symmetry, so a lower form with less would have been missed. Zero-point motion and the entropy of vibrations are left out.", "The values leave out spin–orbit coupling."], "structure": {"cell": {"a": 4.355, "c": 5.602}, "sites": [["Au", "2a", 0, 0, 0], ["Sn", "2c", "1/3", "2/3", 0.25]], "relaxed_in": "r²SCAN", "starting_structure": "a measured one from the Crystallography Open Database"}, "values": {"replaces": "Sn", "heat_of_solution_from_its_element_eV": -0.64, "chemical_potential_of_the_replaced_atom_for_that_heat_from_its_element_eV": -0.26, "heat_of_solution_at_saturation_eV": -0.04, "change_of_volume_Å3_per_solute_atom": -2.0}, "ground_state": {"method": "r²SCAN", "program": "dft", "energy_above_hull_meV_per_atom": 0, "magnetic_order": "none"}, "notes_on_the_results": {"notes": ["Its heat of solution on Sn is −0.64 eV, counted from tetragonal In (space group I4/mmm), so dissolving it gives off heat. That is for the growth of the host that favours the solute most, with a chemical potential, counted from the element at 0 K, of −0.26 eV for Sn, in equilibrium with elemental Au. It would be 0.41 eV on Au, in the growth that favours each. At saturation the heat on Sn is −0.04 eV, with chemical potentials, counted from the elements at 0 K, of −0.39 eV for In and −0.05 eV for Sn, in equilibrium with solid Au₂InSn from Alexandria. With little or no cost even then, it may dissolve far beyond the dilute limit, or form a compound that isn't listed.", "Relaxing moves the nearest atoms: 6 Au by 0.01 Å inwards on average. By the cell's stress and the host's bulk modulus, each atom of In would shrink the crystal by 2.0 Å³, or 9% of a mean atom's volume. No moment was put on the solute."]}, "run_times": {"this_property": ["Choice of a supercell: 3 s on 16 vCPUs (Intel Xeon).", "r²SCAN single point, 3 runs (4 atoms, 1,536 k-points): 12 to 15 s each on 4 vCPUs (AMD EPYC), summing to 41 s.", "r²SCAN single point, 2 runs (48 atoms, 128 k-points): 66 s to 1.7 min each on 16 vCPUs (AMD EPYC).", "r²SCAN relaxation in a fixed cell, 4 runs (48 atoms, 3×3×3 k-mesh): from 28 s (5 steps) to 61 s (3 steps) on 16 vCPUs (AMD EPYC), summing to 2.7 min.", "Together these used 91 vCPU-minutes.", "Its runs, timed or not, include those on the perfect crystal, but not any shared ones behind its elements' energies and its competing phases."]}}